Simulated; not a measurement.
{"formula": "Pb2SeS", "space_group": "R-3m", "property": "Bader charges", "method": {"name": "r²SCAN+rVV10, with Bader's analysis of the density", "program": "our DFT code", "known_error": "In our tests on over 100 crystals, our DFT code's and VASP's mean charges of an element differed by 0.01 e in the median, and by about 0.3 e at most, in perchlorates, where our DFT code's match a calculation with all the electrons."}, "notes": ["A Bader charge is not an oxidation state: in a salt it's usually smaller, and in an alloy it also counts how the atoms share the space.", "Our own script averages the atoms' charges, and gives any maximum of the density on a bond between two like atoms of a non-metal or metalloid to those atoms.", "The values leave out spin–orbit coupling.", "The remaining notes are on the crystal's structure and ground state.", "The ground state's two gaps alone don't show whether spin–orbit coupling has inverted the bands.", "Without spin–orbit coupling, the gap in r²SCAN+rVV10 of a compound of Pb, Bi or Po can be far wider than the real one, as it is in PbTe and Bi₂Te₃.", "With spin–orbit coupling a gap in r²SCAN+rVV10 is usually too narrow, unless the bands are inverted, so it needn't be nearer the real one than the gap without."], "caution": "The crystal's structure or ground state is in some doubt; see the notes after the results.", "structure": {"cell": {"a": 4.272, "c": 20.928}, "sites": [["Pb", "6c", 0, 0, 0.2469], ["Se", "3a", 0, 0, 0], ["S", "3b", 0, 0, 0.5]], "relaxed_in": "r²SCAN+rVV10", "starting_structure": "a calculated one from the Materials Project"}, "values": {"mean_charges_e": {"Pb": 1.0, "Se": -0.95, "S": -1.05}, "mean_basin_volumes_Å3": {"Pb": 25.0, "Se": 31.9, "S": 28.4}}, "ground_state": {"method": "r²SCAN+rVV10", "program": "our DFT code", "energy_above_hull_meV_per_atom": 4, "magnetic_order": "none"}, "notes_on_the_results": {"notes": ["The remaining notes are on the crystal's structure and ground state.", "Learned potentials relaxed some other structures of this formula and put them higher, and DFT didn't calculate them, so one may still be lower."]}, "run_times": {"this_property": ["Our DFT code, r²SCAN+rVV10 single point with Bader charges (4 atoms, 392 k-points): 17 s on 4 vCPUs (Intel Xeon)."]}}